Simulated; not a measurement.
{"material": "amorphous Dy₀.₇Hf₀.₃O₁.₆₅ on 4H-SiC", "family": "amorphous insulators on GaN and silicon carbide", "design": {"channel": "4H-SiC", "host": "Dy", "guest": "Hf", "share": 0.3, "nitrogen": 0}, "what": "one periodic stack of partly crystallised Dy₀.₇Hf₀.₃O₁.₆₅ and 4H-SiC(0001), with two interfaces", "formula": "Dy24Hf10C120H24O68Si120", "method": "Quenched from the melt with the learned potential PET-MAD, and partly relaxed in r²SCAN (our DFT code) with the channel's inner planes held. The barriers use this stack's line-up, HSE06 edges for the channel, and dielectric-dependent PBE0 edges for the vibrating glass. The channel is two mirrored halves, whose backs are capped with hydrogen and face each other across a gap.", "check_against_measurements": {"summary": "Barriers for holes were compared with 18 photoemission values from three groups, mostly of simple oxides on GaN. A change of insulator within one group's values was 0.63 eV off, against 1.03 eV for predicting no change, but among the metal oxides alone it was hardly better than predicting no change. Barriers for electrons failed the same check (1.6 eV off, no better than no change), and oxynitrides, the interface's own dipole and the other properties are unchecked.", "properties": {"barrier for holes": {"bar": "missed, with an error in a change of 0.63 eV, where 0.5 was allowed and predicting no change gives 1.03", "least_change_taken_as_resolved": "0.65 eV"}}, "failed": {"barrier for electrons": "an error in a change of 1.63 eV, against a bar of 0.50 and 1.60 for predicting no change"}}, "known_limit": "Against 12 measured cases on GaN and SiC, ten of this method's conduction edges were within about 0.8 eV, as often high as low. MgO's was about 3 eV too low, and that of an oxide of Al and Ti 1.5 eV too high. So a change in the barrier for electrons between insulators was no better than predicting none. Where our DFT code holds a lanthanide's 4f shell in the core, it uses pslibrary's PAW files with an added f projector. That projector was set by agreement with VASP, so a repeat in VASP isn't wholly independent.", "caveats": ["The learned potential treated Dy as Y. DFT has Dy with its 4f shell in the core, so the edges leave out any 4f levels.", "By our own rule, a cell is partly crystallised if its cations' strongest Bragg peak is over half a perfect crystal's. Glassy ones have 0.15 to 0.4 of it, and some lie between.", "The hybrid's gaps of these glasses can miss those of real films by about 2 eV either way. Silica's is 9.9 eV against a measured 8.9 (Afanas'ev and Stesmans, 2000), and MgO's barriers on GaN are 2.3 eV for holes and 0.1 for electrons, against a measured 1.2 and 2.8 (Supardan and colleagues, 2019)."], "quench_ps": 13.8, "partly_crystallised": true, "strongest_bragg_peak_of_the_cations": 0.627, "barriers_ev": {"electrons": 0.185, "holes": 2.547}, "r2scan_gap_at_one_k_point_ev": 2.174, "largest_force_left_ev_angstrom": 0.095, "structure_from_learned_potential": {"lattice_angstrom": [[9.228, 5.328, 0.0], [-9.228, 5.328, 0.0], [0.0, 0.0, 44.437]], "sites_fractional": [["Si", 0.0063, 0.5061, 0.6155], ["Si", 0.1734, 0.8367, 0.6175], ["Si", 0.996, 0.9981, 0.6175], ["Si", 0.1683, 0.3299, 0.6166], ["Si", 0.3367, 0.6714, 0.6171], ["Si", 0.3359, 0.1665, 0.6175], ["Si", 0.4982, 0.4994, 0.617], ["Si", 0.6661, 0.8299, 0.6169], ["Si", 0.5065, 0.0056, 0.6159], ["Si", 0.6741, 0.336, 0.6171], ["Si", 0.8331, 0.6654, 0.6173], ["Si", 0.8376, 0.1683, 0.6156], ["C", 0.1719, 0.6714, 0.6022], ["C", 0.337, 0.002, 0.6026], ["C", 0.1671, 0.1633, 0.6028], ["C", 0.3334, 0.5014, 0.603], ["C", 0.5028, 0.8354, 0.6027], ["C", 0.5033, 0.3342, 0.6037], ["C", 0.6668, 0.6646, 0.6027], ["C", 0.8317, 0.9983, 0.6024], ["C", 0.6717, 0.1702, 0.602], ["C", 0.8367, 0.5025, 0.6023], ["C", 0.002, 0.8328, 0.6041], ["C", 0.004, 0.3359, 0.6024], ["Si", 0.1678, 0.6677, 0.5599], ["Si", 0.3335, 0.0002, 0.5601], ["Si", 0.1666, 0.1657, 0.5603], ["Si", 0.3332, 0.5004, 0.5603], ["Si", 0.5004, 0.8336, 0.5601], ["Si", 0.5005, 0.3334, 0.5606], ["Si", 0.6667, 0.6662, 0.5602], ["Si", 0.8328, 0.9995, 0.5601], ["Si", 0.6674, 0.1673, 0.5598], ["Si", 0.8335, 0.5005, 0.56], ["Si", 0.0004, 0.8332, 0.5607], ["Si", 0.0008, 0.3338, 0.56], ["C", 0.1667, 0.5, 0.546], ["C", 0.3333, 0.8333, 0.546], ["C", 0.1667, 1.0, 0.546], ["C", 0.3333, 0.3333, 0.546], ["C", 0.5, 0.6667, 0.546], ["C", 0.5, 0.1667, 0.546], ["C", 0.6667, 0.5, 0.546], ["C", 0.8333, 0.8333, 0.546], ["C", 0.6667, 1.0, 0.546], ["C", 0.8333, 0.3333, 0.546], ["C", 0.0, 0.6667, 0.546], ["C", 0.0, 0.1667, 0.546], ["Si", 0.1667, 0.5, 0.5034], ["Si", 0.3333, 0.8333, 0.5034], ["Si", 0.1667, 1.0, 0.5034], ["Si", 0.3333, 0.3333, 0.5034], ["Si", 0.5, 0.6667, 0.5034], ["Si", 0.5, 0.1667, 0.5034], ["Si", 0.6667, 0.5, 0.5034], ["Si", 0.8333, 0.8333, 0.5034], ["Si", 0.6667, 1.0, 0.5034], ["Si", 0.8333, 0.3333, 0.5034], ["Si", 0.0, 0.6667, 0.5034], ["Si", 0.0, 0.1667, 0.5034], ["C", 0.1667, 0.6667, 0.4892], ["C", 0.3333, 0.0, 0.4892], ["C", 0.1667, 0.1667, 0.4892], ["C", 0.3333, 0.5, 0.4892], ["C", 0.5, 0.8333, 0.4892], ["C", 0.5, 0.3333, 0.4892], ["C", 0.6667, 0.6667, 0.4892], ["C", 0.8333, 0.0, 0.4892], ["C", 0.6667, 0.1667, 0.4892], ["C", 0.8333, 0.5, 0.4892], ["C", 0.0, 0.8333, 0.4892], ["C", 0.0, 0.3333, 0.4892], ["Si", 0.1667, 0.6667, 0.4467], ["Si", 0.3333, 0.0, 0.4467], ["Si", 0.1667, 0.1667, 0.4467], ["Si", 0.3333, 0.5, 0.4467], ["Si", 0.5, 0.8333, 0.4467], ["Si", 0.5, 0.3333, 0.4467], ["Si", 0.6667, 0.6667, 0.4467], ["Si", 0.8333, 0.0, 0.4467], ["Si", 0.6667, 0.1667, 0.4467], ["Si", 0.8333, 0.5, 0.4467], ["Si", 0.0, 0.8333, 0.4467], ["Si", 0.0, 0.3333, 0.4467], ["C", 1.0, 0.5, 0.4327], ["C", 0.1667, 0.8333, 0.4327], ["C", 0.0, 0.0, 0.4327], ["C", 0.1667, 0.3333, 0.4327], ["C", 0.3333, 0.6667, 0.4327], ["C", 0.3333, 0.1667, 0.4327], ["C", 0.5, 0.5, 0.4327], ["C", 0.6667, 0.8333, 0.4327], ["C", 0.5, 1.0, 0.4327], ["C", 0.6667, 0.3333, 0.4327], ["C", 0.8333, 0.6667, 0.4327], ["C", 0.8333, 0.1667, 0.4327], ["Si", 1.0, 0.5, 0.3901], ["Si", 0.1667, 0.8333, 0.3901], ["Si", 0.0, 0.0, 0.3901], ["Si", 0.1667, 0.3333, 0.3901], ["Si", 0.3333, 0.6667, 0.3901], ["Si", 0.3333, 0.1667, 0.3901], ["Si", 0.5, 0.5, 0.3901], ["Si", 0.6667, 0.8333, 0.3901], ["Si", 0.5, 1.0, 0.3901], ["Si", 0.6667, 0.3333, 0.3901], ["Si", 0.8333, 0.6667, 0.3901], ["Si", 0.8333, 0.1667, 0.3901], ["C", 0.1667, 0.6667, 0.3759], ["C", 0.3333, 0.0, 0.3759], ["C", 0.1667, 0.1667, 0.3759], ["C", 0.3333, 0.5, 0.3759], ["C", 0.5, 0.8333, 0.3759], ["C", 0.5, 0.3333, 0.3759], ["C", 0.6667, 0.6667, 0.3759], ["C", 0.8333, 0.0, 0.3759], ["C", 0.6667, 0.1667, 0.3759], ["C", 0.8333, 0.5, 0.3759], ["C", 0.0, 0.8333, 0.3759], ["C", 0.0, 0.3333, 0.3759], ["H", 0.1667, 0.6667, 0.3518], ["H", 0.3333, 0.0, 0.3518], ["H", 0.1667, 0.1667, 0.3518], ["H", 0.3333, 0.5, 0.3518], ["H", 0.5, 0.8333, 0.3518], ["H", 0.5, 0.3333, 0.3518], ["H", 0.6667, 0.6667, 0.3518], ["H", 0.8333, 0.0, 0.3518], ["H", 0.6667, 0.1667, 0.3518], ["H", 0.8333, 0.5, 0.3518], ["H", 0.0, 0.8333, 0.3518], ["H", 0.0, 0.3333, 0.3518], ["Si", 0.0091, 0.5062, 0.9989], ["Si", 0.1595, 0.8354, 0.0012], ["Si", 0.9923, 0.997, 0.9995], ["Si", 0.1641, 0.3287, 0.9997], ["Si", 0.3337, 0.67, 0.0018], ["Si", 0.3301, 0.1664, 0.0001], ["Si", 0.5, 0.5037, 0.999], ["Si", 0.6672, 0.8369, 0.9989], ["Si", 0.495, 0.9988, 0.9998], ["Si", 0.6633, 0.3319, 0.9995], ["Si", 0.8325, 0.6628, 0.9993], ["Si", 0.8338, 0.1741, 0.9991], ["C", 0.1677, 0.6714, 0.0151], ["C", 0.3314, 0.0015, 0.0144], ["C", 0.1632, 0.1632, 0.014], ["C", 0.3314, 0.4991, 0.0137], ["C", 0.5013, 0.8363, 0.0141], ["C", 0.4984, 0.3352, 0.0132], ["C", 0.6667, 0.6685, 0.0133], ["C", 0.8307, 0.0042, 0.0137], ["C", 0.6628, 0.1663, 0.0135], ["C", 0.8341, 0.4967, 0.013], ["C", 0.9928, 0.8319, 0.0147], ["C", 0.0022, 0.3364, 0.0137], ["Si", 0.1664, 0.6671, 0.057], ["Si", 0.3332, 0.0004, 0.0568], ["Si", 0.1659, 0.1658, 0.0565], ["Si", 0.3329, 0.4995, 0.0564], ["Si", 0.5007, 0.8343, 0.0567], ["Si", 0.4999, 0.3339, 0.0563], ["Si", 0.6669, 0.6673, 0.0561], ["Si", 0.8328, 0.0007, 0.0562], ["Si", 0.666, 0.1665, 0.0564], ["Si", 0.8336, 0.4992, 0.0561], ["Si", 0.9983, 0.833, 0.0567], ["Si", 0.0004, 0.3339, 0.0563], ["C", 0.1667, 0.5, 0.0707], ["C", 0.3333, 0.8333, 0.0707], ["C", 0.1667, 1.0, 0.0707], ["C", 0.3333, 0.3333, 0.0707], ["C", 0.5, 0.6667, 0.0707], ["C", 0.5, 0.1667, 0.0707], ["C", 0.6667, 0.5, 0.0707], ["C", 0.8333, 0.8333, 0.0707], ["C", 0.6667, 1.0, 0.0707], ["C", 0.8333, 0.3333, 0.0707], ["C", 0.0, 0.6667, 0.0707], ["C", 0.0, 0.1667, 0.0707], ["Si", 0.1667, 0.5, 0.1133], ["Si", 0.3333, 0.8333, 0.1133], ["Si", 0.1667, 1.0, 0.1133], ["Si", 0.3333, 0.3333, 0.1133], ["Si", 0.5, 0.6667, 0.1133], ["Si", 0.5, 0.1667, 0.1133], ["Si", 0.6667, 0.5, 0.1133], ["Si", 0.8333, 0.8333, 0.1133], ["Si", 0.6667, 1.0, 0.1133], ["Si", 0.8333, 0.3333, 0.1133], ["Si", 0.0, 0.6667, 0.1133], ["Si", 0.0, 0.1667, 0.1133], ["C", 0.1667, 0.6667, 0.1275], ["C", 0.3333, 0.0, 0.1275], ["C", 0.1667, 0.1667, 0.1275], ["C", 0.3333, 0.5, 0.1275], ["C", 0.5, 0.8333, 0.1275], ["C", 0.5, 0.3333, 0.1275], ["C", 0.6667, 0.6667, 0.1275], ["C", 0.8333, 0.0, 0.1275], ["C", 0.6667, 0.1667, 0.1275], ["C", 0.8333, 0.5, 0.1275], ["C", 0.0, 0.8333, 0.1275], ["C", 0.0, 0.3333, 0.1275], ["Si", 0.1667, 0.6667, 0.17], ["Si", 0.3333, 0.0, 0.17], ["Si", 0.1667, 0.1667, 0.17], ["Si", 0.3333, 0.5, 0.17], ["Si", 0.5, 0.8333, 0.17], ["Si", 0.5, 0.3333, 0.17], ["Si", 0.6667, 0.6667, 0.17], ["Si", 0.8333, 0.0, 0.17], ["Si", 0.6667, 0.1667, 0.17], ["Si", 0.8333, 0.5, 0.17], ["Si", 0.0, 0.8333, 0.17], ["Si", 0.0, 0.3333, 0.17], ["C", 1.0, 0.5, 0.184], ["C", 0.1667, 0.8333, 0.184], ["C", 0.0, 0.0, 0.184], ["C", 0.1667, 0.3333, 0.184], ["C", 0.3333, 0.6667, 0.184], ["C", 0.3333, 0.1667, 0.184], ["C", 0.5, 0.5, 0.184], ["C", 0.6667, 0.8333, 0.184], ["C", 0.5, 1.0, 0.184], ["C", 0.6667, 0.3333, 0.184], ["C", 0.8333, 0.6667, 0.184], ["C", 0.8333, 0.1667, 0.184], ["Si", 1.0, 0.5, 0.2266], ["Si", 0.1667, 0.8333, 0.2266], ["Si", 0.0, 0.0, 0.2266], ["Si", 0.1667, 0.3333, 0.2266], ["Si", 0.3333, 0.6667, 0.2266], ["Si", 0.3333, 0.1667, 0.2266], ["Si", 0.5, 0.5, 0.2266], ["Si", 0.6667, 0.8333, 0.2266], ["Si", 0.5, 1.0, 0.2266], ["Si", 0.6667, 0.3333, 0.2266], ["Si", 0.8333, 0.6667, 0.2266], ["Si", 0.8333, 0.1667, 0.2266], ["C", 0.1667, 0.6667, 0.2408], ["C", 0.3333, 0.0, 0.2408], ["C", 0.1667, 0.1667, 0.2408], ["C", 0.3333, 0.5, 0.2408], ["C", 0.5, 0.8333, 0.2408], ["C", 0.5, 0.3333, 0.2408], ["C", 0.6667, 0.6667, 0.2408], ["C", 0.8333, 0.0, 0.2408], ["C", 0.6667, 0.1667, 0.2408], ["C", 0.8333, 0.5, 0.2408], ["C", 0.0, 0.8333, 0.2408], ["C", 0.0, 0.3333, 0.2408], ["H", 0.1667, 0.6667, 0.2649], ["H", 0.3333, 0.0, 0.2649], ["H", 0.1667, 0.1667, 0.2649], ["H", 0.3333, 0.5, 0.2649], ["H", 0.5, 0.8333, 0.2649], ["H", 0.5, 0.3333, 0.2649], ["H", 0.6667, 0.6667, 0.2649], ["H", 0.8333, 0.0, 0.2649], ["H", 0.6667, 0.1667, 0.2649], ["H", 0.8333, 0.5, 0.2649], ["H", 0.0, 0.8333, 0.2649], ["H", 0.0, 0.3333, 0.2649], ["Dy", 0.2576, 0.4689, 0.8064], ["O", 0.8226, 0.6592, 0.6548], ["O", 0.4117, 0.5573, 0.846], ["Hf", 0.2101, 0.1561, 0.806], ["O", 0.3001, 0.9915, 0.9107], ["O", 0.8996, 0.3284, 0.7608], ["Hf", 0.4028, 0.3849, 0.8722], ["Dy", 0.2835, 0.495, 0.6841], ["O", 0.3137, 0.6721, 0.9028], ["Dy", 0.7659, 0.9953, 0.6868], ["O", 0.6492, 0.3196, 0.9612], ["O", 0.6556, 0.1406, 0.7984], ["O", 0.6702, 0.8411, 0.9617], ["O", 0.4596, 0.2616, 0.8968], ["O", 0.8902, 0.5047, 0.7071], ["O", 0.9667, 0.7219, 0.7506], ["O", 0.3399, 0.1655, 0.6545], ["O", 0.3615, 0.1213, 0.827], ["O", 0.3323, 0.291, 0.7115], ["O", 0.5618, 0.2764, 0.7518], ["Dy", 0.7419, 0.0287, 0.9295], ["O", 0.9733, 0.1043, 0.7226], ["O", 0.6924, 0.3375, 0.6539], ["O", 0.3395, 0.6784, 0.9652], ["O", 0.404, 0.8993, 0.7685], ["Dy", 0.8136, 0.497, 0.7523], ["Hf", 0.88, 0.3533, 0.6806], ["Dy", 0.8289, 0.5317, 0.8582], ["O", 0.3686, 0.3262, 0.7861], ["Dy", 0.3172, 0.5057, 0.9354], ["O", 0.7912, 0.8087, 0.7069], ["Hf", 0.4866, 0.1634, 0.9344], ["O", 0.4812, 0.996, 0.9619], ["O", 0.7238, 0.1871, 0.7047], ["Dy", 0.8977, 0.8976, 0.7494], ["O", 0.8739, 0.1371, 0.8401], ["Dy", 0.6289, 0.6342, 0.8163], ["O", 0.6742, 0.8383, 0.8976], ["Dy", 0.8529, 0.4604, 0.9332], ["O", 0.0331, 0.5235, 0.9623], ["O", 0.2622, 0.4654, 0.7511], ["Dy", 0.1501, 0.1184, 0.6855], ["O", 0.34, 0.6827, 0.6545], ["Dy", 0.2753, 0.8032, 0.9364], ["O", 0.1888, 0.8384, 0.6547], ["Dy", 0.8447, 0.9304, 0.8614], ["Dy", 0.2067, 0.8887, 0.7481], ["O", 0.9188, 0.4148, 0.8892], ["O", 0.8324, 0.1925, 0.9627], ["O", 0.483, 0.5955, 0.7139], ["O", 0.9783, 0.9944, 0.6539], ["Dy", 0.009, 0.7188, 0.6887], ["Dy", 0.6852, 0.6698, 0.9314], ["O", 0.2245, 0.329, 0.9009], ["Dy", 0.5484, 0.905, 0.8068], ["O", 0.4918, 0.5575, 0.9004], ["O", 0.1469, 0.84, 0.9653], ["Dy", 0.4286, 0.7244, 0.7451], ["Hf", 0.4676, 0.4252, 0.743], ["O", 0.8269, 0.6417, 0.9628], ["O", 0.0607, 0.4339, 0.8291], ["O", 0.452, 0.6695, 0.7914], ["O", 0.5007, 0.5134, 0.9619], ["O", 0.6445, 0.8236, 0.8385], ["O", 0.6455, 0.5457, 0.773], ["O", 0.9807, 0.9963, 0.9629], ["Hf", 0.3758, 0.8724, 0.6835], ["O", 0.8458, 0.1749, 0.6525], ["O", 0.0106, 0.5191, 0.6521], ["O", 0.1677, 0.3156, 0.9626], ["O", 0.2346, 0.7272, 0.7143], ["O", 0.3314, 0.1662, 0.9624], ["O", 0.5854, 0.4345, 0.8433], ["O", 0.1113, 0.9945, 0.7777], ["O", 0.4002, 0.0331, 0.7119], ["Hf", 0.4804, 0.7302, 0.8744], ["O", 0.431, 0.8695, 0.8521], ["Dy", 0.0325, 0.3047, 0.8729], ["O", 0.217, 0.2763, 0.8428], ["O", 0.5132, 0.0147, 0.6526], ["Dy", 0.6049, 0.0829, 0.7453], ["O", 0.0668, 0.2388, 0.7883], ["O", 0.6003, 0.1042, 0.9062], ["O", 0.4901, 0.5031, 0.6542], ["Dy", 0.4266, 0.0533, 0.8697], ["Dy", 0.5659, 0.2912, 0.8024], ["O", 0.6909, 0.9214, 0.7638], ["Hf", 0.0552, 0.2985, 0.7436], ["O", 0.0613, 0.3765, 0.702], ["Dy", 0.1385, 0.1312, 0.932], ["O", 0.8054, 0.4199, 0.8109], ["O", 0.6616, 0.8139, 0.6539], ["O", 0.1742, 0.3192, 0.6531], ["O", 0.7861, 0.5777, 0.9029], ["O", 0.9461, 0.0894, 0.9007], ["Dy", 0.519, 0.245, 0.6894], ["O", 0.0994, 0.9294, 0.7109], ["Hf", 0.8842, 0.2768, 0.807], ["Hf", 0.6537, 0.6385, 0.6836], ["O", 0.5435, 0.8857, 0.7077], ["O", 0.8449, 0.7361, 0.8413], ["O", 0.6314, 0.4727, 0.7104]]}, "structure_after_r2scan": {"lattice_angstrom": [[9.228, 5.328, 0.0], [-9.228, 5.328, 0.0], [0.0, 0.0, 44.437]], "sites_fractional": [["Si", 0.0048, 0.5043, 0.6155], ["Si", 0.1724, 0.8351, 0.6174], ["Si", 0.9951, 0.9969, 0.6175], ["Si", 0.1672, 0.3285, 0.6166], ["Si", 0.3354, 0.6697, 0.6171], ["Si", 0.3348, 0.165, 0.6177], ["Si", 0.4973, 0.4981, 0.617], ["Si", 0.6651, 0.829, 0.617], ["Si", 0.5052, 0.0039, 0.616], ["Si", 0.6727, 0.3343, 0.6171], ["Si", 0.8322, 0.6641, 0.6173], ["Si", 0.8364, 0.1669, 0.6157], ["C", 0.1705, 0.6695, 0.6023], ["C", 0.3361, 0.0009, 0.6027], ["C", 0.1664, 0.1623, 0.603], ["C", 0.3326, 0.5001, 0.6032], ["C", 0.5018, 0.8341, 0.6029], ["C", 0.5022, 0.3331, 0.6039], ["C", 0.6661, 0.6638, 0.6029], ["C", 0.831, 0.9974, 0.6025], ["C", 0.6704, 0.1685, 0.6021], ["C", 0.8356, 0.5011, 0.6025], ["C", 0.0012, 0.8318, 0.6042], ["C", 0.003, 0.3345, 0.6026], ["Si", 0.1676, 0.6674, 0.56], ["Si", 0.3334, 0.0001, 0.5602], ["Si", 0.1665, 0.1654, 0.5604], ["Si", 0.333, 0.5002, 0.5603], ["Si", 0.5003, 0.8334, 0.5602], ["Si", 0.5004, 0.3332, 0.5606], ["Si", 0.6665, 0.666, 0.5602], ["Si", 0.8326, 0.9993, 0.5601], ["Si", 0.6672, 0.1671, 0.5599], ["Si", 0.8334, 0.5002, 0.5601], ["Si", 0.0003, 0.833, 0.5608], ["Si", 0.0006, 0.3335, 0.5601], ["C", 0.1667, 0.5, 0.546], ["C", 0.3333, 0.8333, 0.546], ["C", 0.1667, 1.0, 0.546], ["C", 0.3333, 0.3333, 0.546], ["C", 0.5, 0.6667, 0.546], ["C", 0.5, 0.1667, 0.546], ["C", 0.6667, 0.5, 0.546], ["C", 0.8333, 0.8333, 0.546], ["C", 0.6667, 1.0, 0.546], ["C", 0.8333, 0.3333, 0.546], ["C", 0.0, 0.6667, 0.546], ["C", 0.0, 0.1667, 0.546], ["Si", 0.1667, 0.5, 0.5034], ["Si", 0.3333, 0.8333, 0.5034], ["Si", 0.1667, 1.0, 0.5034], ["Si", 0.3333, 0.3333, 0.5034], ["Si", 0.5, 0.6667, 0.5034], ["Si", 0.5, 0.1667, 0.5034], ["Si", 0.6667, 0.5, 0.5034], ["Si", 0.8333, 0.8333, 0.5034], ["Si", 0.6667, 1.0, 0.5034], ["Si", 0.8333, 0.3333, 0.5034], ["Si", 0.0, 0.6667, 0.5034], ["Si", 0.0, 0.1667, 0.5034], ["C", 0.1667, 0.6667, 0.4892], ["C", 0.3333, 0.0, 0.4892], ["C", 0.1667, 0.1667, 0.4892], ["C", 0.3333, 0.5, 0.4892], ["C", 0.5, 0.8333, 0.4892], ["C", 0.5, 0.3333, 0.4892], ["C", 0.6667, 0.6667, 0.4892], ["C", 0.8333, 0.0, 0.4892], ["C", 0.6667, 0.1667, 0.4892], ["C", 0.8333, 0.5, 0.4892], ["C", 0.0, 0.8333, 0.4892], ["C", 0.0, 0.3333, 0.4892], ["Si", 0.1667, 0.6667, 0.4467], ["Si", 0.3333, 0.0, 0.4467], ["Si", 0.1667, 0.1667, 0.4467], ["Si", 0.3333, 0.5, 0.4467], ["Si", 0.5, 0.8333, 0.4467], ["Si", 0.5, 0.3333, 0.4467], ["Si", 0.6667, 0.6667, 0.4467], ["Si", 0.8333, 0.0, 0.4467], ["Si", 0.6667, 0.1667, 0.4467], ["Si", 0.8333, 0.5, 0.4467], ["Si", 0.0, 0.8333, 0.4467], ["Si", 0.0, 0.3333, 0.4467], ["C", 1.0, 0.5, 0.4327], ["C", 0.1667, 0.8333, 0.4327], ["C", 0.0, 0.0, 0.4327], ["C", 0.1667, 0.3333, 0.4327], ["C", 0.3333, 0.6667, 0.4327], ["C", 0.3333, 0.1667, 0.4327], ["C", 0.5, 0.5, 0.4327], ["C", 0.6667, 0.8333, 0.4327], ["C", 0.5, 1.0, 0.4327], ["C", 0.6667, 0.3333, 0.4327], ["C", 0.8333, 0.6667, 0.4327], ["C", 0.8333, 0.1667, 0.4327], ["Si", 1.0, 0.5, 0.3901], ["Si", 0.1667, 0.8333, 0.3901], ["Si", 0.0, 0.0, 0.3901], ["Si", 0.1667, 0.3333, 0.3901], ["Si", 0.3333, 0.6667, 0.3901], ["Si", 0.3333, 0.1667, 0.3901], ["Si", 0.5, 0.5, 0.3901], ["Si", 0.6667, 0.8333, 0.3901], ["Si", 0.5, 1.0, 0.3901], ["Si", 0.6667, 0.3333, 0.3901], ["Si", 0.8333, 0.6667, 0.3901], ["Si", 0.8333, 0.1667, 0.3901], ["C", 0.1667, 0.6667, 0.3759], ["C", 0.3333, 0.0, 0.3759], ["C", 0.1667, 0.1667, 0.3759], ["C", 0.3333, 0.5, 0.3759], ["C", 0.5, 0.8333, 0.3759], ["C", 0.5, 0.3333, 0.3759], ["C", 0.6667, 0.6667, 0.3759], ["C", 0.8333, 0.0, 0.3759], ["C", 0.6667, 0.1667, 0.3759], ["C", 0.8333, 0.5, 0.3759], ["C", 0.0, 0.8333, 0.3759], ["C", 0.0, 0.3333, 0.3759], ["H", 0.1667, 0.6667, 0.3518], ["H", 0.3333, 0.0, 0.3518], ["H", 0.1667, 0.1667, 0.3518], ["H", 0.3333, 0.5, 0.3518], ["H", 0.5, 0.8333, 0.3518], ["H", 0.5, 0.3333, 0.3518], ["H", 0.6667, 0.6667, 0.3518], ["H", 0.8333, 0.0, 0.3518], ["H", 0.6667, 0.1667, 0.3518], ["H", 0.8333, 0.5, 0.3518], ["H", 0.0, 0.8333, 0.3518], ["H", 0.0, 0.3333, 0.3518], ["Si", 0.0079, 0.5028, 0.9994], ["Si", 0.16, 0.832, 0.0007], ["Si", 0.993, 0.996, 0.9996], ["Si", 0.1634, 0.3272, 0.9996], ["Si", 0.3327, 0.6698, 0.0016], ["Si", 0.3304, 0.1659, 0.0004], ["Si", 0.4991, 0.5033, 0.999], ["Si", 0.6671, 0.8369, 0.9991], ["Si", 0.4959, 0.0001, 0.0004], ["Si", 0.6645, 0.3324, 0.9996], ["Si", 0.8322, 0.6626, 0.9994], ["Si", 0.8336, 0.1718, 0.9994], ["C", 0.1669, 0.6691, 0.0152], ["C", 0.3304, 0.0, 0.0142], ["C", 0.1636, 0.1626, 0.014], ["C", 0.3308, 0.4988, 0.0134], ["C", 0.5009, 0.836, 0.014], ["C", 0.499, 0.3352, 0.013], ["C", 0.6664, 0.6682, 0.0132], ["C", 0.8311, 0.0027, 0.0138], ["C", 0.6636, 0.1668, 0.0136], ["C", 0.8341, 0.4968, 0.0131], ["C", 0.9943, 0.8311, 0.0143], ["C", 0.0015, 0.334, 0.0139], ["Si", 0.1664, 0.6668, 0.057], ["Si", 0.3327, 0.9999, 0.0567], ["Si", 0.1658, 0.1656, 0.0565], ["Si", 0.3326, 0.4994, 0.0563], ["Si", 0.5006, 0.8343, 0.0566], ["Si", 0.5, 0.3339, 0.0562], ["Si", 0.6668, 0.6672, 0.0561], ["Si", 0.8329, 0.0004, 0.0563], ["Si", 0.6661, 0.1666, 0.0564], ["Si", 0.8336, 0.4991, 0.0561], ["Si", 0.9986, 0.8328, 0.0565], ["Si", 0.0005, 0.3334, 0.0564], ["C", 0.1667, 0.5, 0.0707], ["C", 0.3333, 0.8333, 0.0707], ["C", 0.1667, 1.0, 0.0707], ["C", 0.3333, 0.3333, 0.0707], ["C", 0.5, 0.6667, 0.0707], ["C", 0.5, 0.1667, 0.0707], ["C", 0.6667, 0.5, 0.0707], ["C", 0.8333, 0.8333, 0.0707], ["C", 0.6667, 1.0, 0.0707], ["C", 0.8333, 0.3333, 0.0707], ["C", 0.0, 0.6667, 0.0707], ["C", 0.0, 0.1667, 0.0707], ["Si", 0.1667, 0.5, 0.1133], ["Si", 0.3333, 0.8333, 0.1133], ["Si", 0.1667, 1.0, 0.1133], ["Si", 0.3333, 0.3333, 0.1133], ["Si", 0.5, 0.6667, 0.1133], ["Si", 0.5, 0.1667, 0.1133], ["Si", 0.6667, 0.5, 0.1133], ["Si", 0.8333, 0.8333, 0.1133], ["Si", 0.6667, 1.0, 0.1133], ["Si", 0.8333, 0.3333, 0.1133], ["Si", 0.0, 0.6667, 0.1133], ["Si", 0.0, 0.1667, 0.1133], ["C", 0.1667, 0.6667, 0.1275], ["C", 0.3333, 0.0, 0.1275], ["C", 0.1667, 0.1667, 0.1275], ["C", 0.3333, 0.5, 0.1275], ["C", 0.5, 0.8333, 0.1275], ["C", 0.5, 0.3333, 0.1275], ["C", 0.6667, 0.6667, 0.1275], ["C", 0.8333, 0.0, 0.1275], ["C", 0.6667, 0.1667, 0.1275], ["C", 0.8333, 0.5, 0.1275], ["C", 0.0, 0.8333, 0.1275], ["C", 0.0, 0.3333, 0.1275], ["Si", 0.1667, 0.6667, 0.17], ["Si", 0.3333, 0.0, 0.17], ["Si", 0.1667, 0.1667, 0.17], ["Si", 0.3333, 0.5, 0.17], ["Si", 0.5, 0.8333, 0.17], ["Si", 0.5, 0.3333, 0.17], ["Si", 0.6667, 0.6667, 0.17], ["Si", 0.8333, 0.0, 0.17], ["Si", 0.6667, 0.1667, 0.17], ["Si", 0.8333, 0.5, 0.17], ["Si", 0.0, 0.8333, 0.17], ["Si", 0.0, 0.3333, 0.17], ["C", 1.0, 0.5, 0.184], ["C", 0.1667, 0.8333, 0.184], ["C", 0.0, 0.0, 0.184], ["C", 0.1667, 0.3333, 0.184], ["C", 0.3333, 0.6667, 0.184], ["C", 0.3333, 0.1667, 0.184], ["C", 0.5, 0.5, 0.184], ["C", 0.6667, 0.8333, 0.184], ["C", 0.5, 1.0, 0.184], ["C", 0.6667, 0.3333, 0.184], ["C", 0.8333, 0.6667, 0.184], ["C", 0.8333, 0.1667, 0.184], ["Si", 1.0, 0.5, 0.2266], ["Si", 0.1667, 0.8333, 0.2266], ["Si", 0.0, 0.0, 0.2266], ["Si", 0.1667, 0.3333, 0.2266], ["Si", 0.3333, 0.6667, 0.2266], ["Si", 0.3333, 0.1667, 0.2266], ["Si", 0.5, 0.5, 0.2266], ["Si", 0.6667, 0.8333, 0.2266], ["Si", 0.5, 1.0, 0.2266], ["Si", 0.6667, 0.3333, 0.2266], ["Si", 0.8333, 0.6667, 0.2266], ["Si", 0.8333, 0.1667, 0.2266], ["C", 0.1667, 0.6667, 0.2408], ["C", 0.3333, 0.0, 0.2408], ["C", 0.1667, 0.1667, 0.2408], ["C", 0.3333, 0.5, 0.2408], ["C", 0.5, 0.8333, 0.2408], ["C", 0.5, 0.3333, 0.2408], ["C", 0.6667, 0.6667, 0.2408], ["C", 0.8333, 0.0, 0.2408], ["C", 0.6667, 0.1667, 0.2408], ["C", 0.8333, 0.5, 0.2408], ["C", 0.0, 0.8333, 0.2408], ["C", 0.0, 0.3333, 0.2408], ["H", 0.1667, 0.6667, 0.2649], ["H", 0.3333, 0.0, 0.2649], ["H", 0.1667, 0.1667, 0.2649], ["H", 0.3333, 0.5, 0.2649], ["H", 0.5, 0.8333, 0.2649], ["H", 0.5, 0.3333, 0.2649], ["H", 0.6667, 0.6667, 0.2649], ["H", 0.8333, 0.0, 0.2649], ["H", 0.6667, 0.1667, 0.2649], ["H", 0.8333, 0.5, 0.2649], ["H", 0.0, 0.8333, 0.2649], ["H", 0.0, 0.3333, 0.2649], ["Dy", 0.2531, 0.4632, 0.8063], ["O", 0.8216, 0.6572, 0.655], ["O", 0.4066, 0.5534, 0.846], ["Hf", 0.2099, 0.1544, 0.8058], ["O", 0.2862, 0.0043, 0.9106], ["O", 0.8977, 0.327, 0.7609], ["Hf", 0.4002, 0.3845, 0.8724], ["Dy", 0.2804, 0.4916, 0.684], ["O", 0.3119, 0.6729, 0.9031], ["Dy", 0.764, 0.9929, 0.6869], ["O", 0.6537, 0.3231, 0.9608], ["O", 0.6516, 0.1378, 0.7979], ["O", 0.6697, 0.8425, 0.9618], ["O", 0.4761, 0.2716, 0.8961], ["O", 0.8892, 0.5023, 0.707], ["O", 0.9639, 0.7183, 0.7508], ["O", 0.3378, 0.1627, 0.6548], ["O", 0.3613, 0.1219, 0.8269], ["O", 0.3308, 0.2898, 0.7113], ["O", 0.5558, 0.2707, 0.7516], ["Dy", 0.7377, 0.0275, 0.9297], ["O", 0.9707, 0.101, 0.7225], ["O", 0.69, 0.3354, 0.6541], ["O", 0.3382, 0.6808, 0.965], ["O", 0.3988, 0.8942, 0.7684], ["Dy", 0.81, 0.4926, 0.7516], ["Hf", 0.8766, 0.3502, 0.6804], ["Dy", 0.8237, 0.5324, 0.8581], ["O", 0.366, 0.3263, 0.7861], ["Dy", 0.3119, 0.5044, 0.9358], ["O", 0.787, 0.8062, 0.7071], ["Hf", 0.4888, 0.1723, 0.9346], ["O", 0.4854, 0.0032, 0.9624], ["O", 0.7179, 0.1855, 0.7046], ["Dy", 0.8964, 0.8947, 0.7492], ["O", 0.8682, 0.1335, 0.8406], ["Dy", 0.6242, 0.6326, 0.816], ["O", 0.6686, 0.8359, 0.8977], ["Dy", 0.8578, 0.4733, 0.9336], ["O", 0.0288, 0.5121, 0.9628], ["O", 0.2575, 0.4635, 0.7513], ["Dy", 0.1474, 0.1157, 0.6853], ["O", 0.3383, 0.6797, 0.6547], ["Dy", 0.2979, 0.823, 0.9358], ["O", 0.1881, 0.8366, 0.6548], ["Dy", 0.8392, 0.9269, 0.8619], ["Dy", 0.2023, 0.8852, 0.7477], ["O", 0.9073, 0.4079, 0.8893], ["O", 0.8311, 0.1865, 0.9631], ["O", 0.4811, 0.5926, 0.7139], ["O", 0.9765, 0.9921, 0.654], ["Dy", 0.008, 0.7153, 0.688], ["Dy", 0.6823, 0.6718, 0.9319], ["O", 0.2226, 0.3258, 0.9007], ["Dy", 0.5422, 0.9025, 0.807], ["O", 0.4883, 0.5557, 0.9006], ["O", 0.1506, 0.8295, 0.9646], ["Dy", 0.4225, 0.7197, 0.7451], ["Hf", 0.4655, 0.4228, 0.7428], ["O", 0.8239, 0.6412, 0.9629], ["O", 0.0572, 0.4283, 0.8291], ["O", 0.4477, 0.6678, 0.7917], ["O", 0.498, 0.5136, 0.9617], ["O", 0.6387, 0.8209, 0.8389], ["O", 0.6418, 0.5383, 0.7732], ["O", 0.982, 0.9925, 0.963], ["Hf", 0.3745, 0.8693, 0.6833], ["O", 0.8439, 0.1723, 0.6527], ["O", 0.0088, 0.5159, 0.6523], ["O", 0.1677, 0.3118, 0.9626], ["O", 0.2325, 0.7228, 0.7141], ["O", 0.3336, 0.1671, 0.9626], ["O", 0.5846, 0.4373, 0.843], ["O", 0.1127, 0.9946, 0.7771], ["O", 0.3945, 0.0282, 0.7118], ["Hf", 0.476, 0.7281, 0.8743], ["O", 0.4251, 0.8676, 0.8524], ["Dy", 0.0269, 0.3011, 0.8731], ["O", 0.2133, 0.2723, 0.8426], ["O", 0.5119, 0.0118, 0.6529], ["Dy", 0.5988, 0.0777, 0.7454], ["O", 0.0631, 0.2339, 0.7883], ["O", 0.5762, 0.0792, 0.907], ["O", 0.4883, 0.501, 0.6544], ["Dy", 0.4173, 0.0504, 0.8703], ["Dy", 0.5646, 0.2913, 0.802], ["O", 0.6895, 0.9185, 0.765], ["Hf", 0.0515, 0.2947, 0.7436], ["O", 0.0573, 0.3716, 0.7021], ["Dy", 0.1378, 0.1246, 0.9319], ["O", 0.8021, 0.4144, 0.8116], ["O", 0.6599, 0.813, 0.6541], ["O", 0.1726, 0.317, 0.6532], ["O", 0.7987, 0.5977, 0.9026], ["O", 0.9416, 0.087, 0.9009], ["Dy", 0.5168, 0.2415, 0.6893], ["O", 0.093, 0.9248, 0.7109], ["Hf", 0.88, 0.2724, 0.8069], ["Hf", 0.6517, 0.6363, 0.6833], ["O", 0.5416, 0.8843, 0.7083], ["O", 0.8413, 0.7364, 0.8401], ["O", 0.6317, 0.4711, 0.7107]]}, "definitions": "The barrier for holes is the channel's valence edge less the insulator's, and that for electrons is the insulator's conduction edge less the channel's. By our own rule, the glass's valence edge passes over one filled level for every 20 anions, which in oxides usually puts it 0.2 to 0.7 eV under the highest, and with nitrogen can put it further. Its conduction edge passes over up to as many empty levels that are spread over fewer than ten atoms.", "run_times": ["r²SCAN and HSE06 on the channel's crystal in our DFT code (8 atoms): 8 s on 16 vCPUs (Intel Xeon).", "melt, quench and vibrations of the glass with PET-MAD, 6 runs (98 atoms): 1,525 to 2,389 s each on 4 vCPUs (AMD EPYC).", "r²SCAN relaxation of the glass in our DFT code, 6 runs (98 atoms): 122 to 829 s each on 16 vCPUs (AMD EPYC).", "levels of the glass in our DFT code, once with HSE06 and twice with dielectric-dependent PBE0, 6 runs (98 atoms): 315 to 816 s each on 16 vCPUs (AMD EPYC, Intel Xeon).", "melt and quench of the insulator on the channel with PET-MAD, 10 runs (270 atoms): 960 to 3,672 s each on 16 vCPUs (AMD EPYC).", "r²SCAN relaxation of the stack in our DFT code, 10 runs (366 atoms): 210 to 663 s each on 16 vCPUs (AMD EPYC, Intel Xeon)."]}